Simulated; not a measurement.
{"formula": "GaAl2Sb3", "space_group": "Cc", "property": "point defect", "of": {"defect": "Ga on Al's site", "site": ["Al", "4a", 0.0005, 0.4165, 1.0003]}, "method": {"name": "HSE06 supercell at one k-point, with the atoms held where r²SCAN+rVV10 left them after a search in PBEsol, and corrected for its size", "program": "VASP 6.6.1, with our DFT code for the band gap and the permittivities, and pydefect 0.10.1 for the correction", "known_error": "This sort of defect wasn't checked systematically, but donors' levels deeper than 0.1 eV were 0.3 eV from measured ones on average, and anion vacancies' 0.5 eV."}, "notes": ["Charges from +2 to −2 were calculated, in a supercell of 48 atoms whose images lie 11.5 Å apart. There, at one mean-value k-point, away from Γ, VASP relaxed 14 defect structures with PBEsol, and then, with r²SCAN+rVV10, the best at each charge that the defect held. A relaxation stops, often at its first step in the second functional, once it is predicted to gain under 4 meV more in the first or 8 meV in the second, and that gain is counted. One that runs out of steps may have up to 50 meV left. The size correction (after Kumagai and Oba) uses a static permittivity of 12.7 to 12.8 by axis. Of two sites it is on the one that is lowest at a charge of 0, by 0.00 eV in PBEsol. Its other charges were started only there, and on another site its levels may differ.", "An electron that might trap itself beside it wasn't sought. Only the nearest neighbours are listed, so longer bonds may be left out.", "The remaining notes are on the crystal's structure and ground state.", "The gap in r²SCAN+rVV10 is typically 20 to 30% too narrow, by our tests.", "With spin–orbit coupling a gap in r²SCAN+rVV10 is usually too narrow, so it needn't be nearer the real one than the gap without."], "values": {"host_band_gap_eV": 1.58, "stable_charges": [0], "transition_levels": []}, "structure": {"cell": {"a": 7.518, "b": 13.024, "c": 7.519, "beta": 109.38}, "sites": [["Ga", "4a", 0, 0.0828, 0], ["Al", "4a", -0.0003, 0.2496, 0.5], ["Al", "4a", 0.0005, 0.4165, 1.0003], ["Sb", "4a", 0.1244, 0.0826, 0.3736], ["Sb", "4a", 0.1244, 0.2489, 0.8752], ["Sb", "4a", 0.1266, 0.4166, 0.3756]], "relaxed_in": "r²SCAN+rVV10", "starting_structure": "a calculated one from the Alexandria database"}, "ground_state": {"method": "r²SCAN+rVV10", "program": "our DFT code", "energy_above_hull_meV_per_atom": 3, "magnetic_order": "none"}, "notes_on_the_results": {"notes": ["VASP then ran HSE06 on one of the defect's structures and on the perfect cell, with the atoms held. Those are the states that were stable in r²SCAN or might become so, and the hybrid hasn't tested any other charge. The valence-band top is the perfect cell's highest level, moved by r²SCAN's step from its k-point to the true top, and the gap of 1.6 eV is HSE06's by our DFT code. These values leave out spin–orbit coupling, which narrows the ground state's gap by 0.21 eV.", "The defect is neutral at every Fermi level, with no level found in the gap. No positive state was found to be stable in the gap. No negative state was found to be stable in the gap.", "Counting from the valence-band top, the study from r²SCAN+rVV10's energies, in the same gap, has no level in the gap.", "At a charge of 0, it has 4 Sb at 2.65 Å, where Al had 4 Sb at 2.66 Å."]}, "run_times": {"this_property": ["Our DFT code, r²SCAN single point, 2 runs (12 atoms): 10 s (3×3×3 k-mesh) and 43 s (5×5×5 k-mesh) on 4 vCPUs.", "Our DFT code, r²SCAN single point with band energies (12 atoms, 3×3×3 k-mesh, bands at 76 k-points): 12 s on 16 vCPUs (Intel Xeon).", "Our DFT code, r²SCAN single point with band energies, 4 runs (12 atoms): from 11 s (3×3×3 k-mesh, bands at 9 k-points) to 20 s (4×4×4 k-mesh, bands at 4 k-points) on 4 vCPUs (AMD EPYC), summing to 67 s.", "Our DFT code, HSE06 single point with band energies (12 atoms, 36 k-points, bands at 2 k-points): 2.2 min on 16 vCPUs (AMD EPYC).", "Our DFT code, r²SCAN DFPT Γ-point phonons, permittivity and Born charges with their ground state (12 atoms, 4×4×4 k-mesh, 6×6×6 k-mesh for the density and further k-points of its own for the field's response): 4.3 min on 16 vCPUs (AMD EPYC).", "pydefect, finite-size charge corrections, 12 runs: 2 s each on 4 vCPUs (Intel Xeon), summing to 24 s.", "Its runs, timed or not, include those on the perfect crystal, and the semilocal search for the defect's structures."]}}